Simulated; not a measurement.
{"formula": "EuRhO3", "space_group": "Pnma", "property": "magnetic ground state among collinear orders", "method": {"name": "r²SCAN", "program": "dft", "known_error": "On compounds whose moments are Eu's in our tests, it told rightly whether a magnet has a net moment or is an antiferromagnet in 40 of 65, gave a net moment to 25 of the 51 antiferromagnets, and gave moments to all 6 that have no magnetic order. Its competing phases and elements may have used one too. Put on one zero, their energies agreed within 0.13 meV per atom in nine of ten, but about one magnetic run in fifty ended in another state."}, "notes": ["The moments are spins alone, and a site's is that within a sphere whose radius is about 0.4 of its atom's shortest bond.", "A label such as O1 counts that element's sites, in the structure's order.", "r²SCAN puts Eu's filled 4f levels too high, which narrows the gap of a compound of divalent Eu or closes it, and its volume can be 5% too small. It also binds trivalent Eu too weakly, by about 0.6 eV for each Eu atom beyond its usual error, in our test against measurement.", "Beside the open 4f shell of trivalent Ce, Eu or Yb, the gap in r²SCAN usually opens at the 4f levels, and was 4 to 8 times too narrow in our tests on five oxides."], "caution": "Some of these results are doubtful; see the notes after them.", "values": {"magnetic_order": "ferromagnetic", "kind_of_order_is_decided_in_this_method": false, "net_moment_μB_per_formula_unit": 6.0, "magnetisation_T": 1.18, "site_moments_μB": {"Eu": 6.08, "Rh": -0.11, "O1": -0.07, "O2": -0.04}, "list_of_orders_from_another_structure_or_filling": [{"order": "spins opposed in half of the Eu–Eu pairs at 3.79 Å, all at 3.94 Å, half at 4.06 Å and half at 5.16 Å", "energy_meV_per_magnetic_atom": -3.9}, {"order": "spins opposed in all of the Eu–Eu pairs at 3.79 Å, all at 3.94 Å, all at 4.06 Å and none at 5.16 Å", "energy_meV_per_magnetic_atom": -3.6}, {"order": "spins opposed in all of the Eu–Eu pairs at 3.79 Å, half at 3.94 Å, none at 4.06 Å and half at 5.16 Å", "energy_meV_per_magnetic_atom": -2.8}, {"order": "spins opposed in all of the Eu–Eu pairs at 3.79 Å, half at 3.94 Å, all at 4.06 Å and half at 5.16 Å", "energy_meV_per_magnetic_atom": -2.1}, {"order": "spins opposed in none of the Eu–Eu pairs at 3.79 Å, all at 3.94 Å, none at 4.06 Å and all at 5.16 Å", "energy_meV_per_magnetic_atom": -1.4}, {"order": "parallel spins", "energy_meV_per_magnetic_atom": 0}]}, "structure": {"cell": {"a": 5.745, "b": 7.695, "c": 5.363}, "sites": [["Eu", "4c", 0.0771, 0.25, 0.4754], ["Rh", "4a", 0, 0, 0], ["O", "4c", 0.4645, 0.25, 0.6126], ["O", "8d", 0.1954, 0.5546, 0.6869]], "relaxed_in": "r²SCAN", "starting_structure": "a measured one from the Crystallography Open Database"}, "measured": ["Measurements find no magnetic order, down to 2.3 K, by magnetometry and Mössbauer spectroscopy (Nejadsattari et al., Physica B: Condensed Matter, 2019)."], "ground_state": {"method": "r²SCAN", "program": "dft", "energy_above_hull_meV_per_atom": 0}, "notes_on_the_results": {"notes": ["By their coarse meshes of k-points, the list's energies can be several meV off.", "The runs in the list of orders had another structure, spin state or filling of the orbitals than the ground state, so their energies don't measure the coupling of its spins.", "Learned potentials relaxed some other structures of this formula and put them higher, and DFT didn't calculate them, so one may still be lower.", "Its Eu has a moment of about 6 μB, which marks it as trivalent, or nearly so. The real trivalent ion has no moment in its ground state, since its orbital moment, which is left out here, cancels its spin. r²SCAN also puts its one empty majority-spin 4f level at or just above the Fermi level, which closes any real gap or makes it far too narrow.", "The magnetic order is undecided, since an order that lay near or below parallel spins in rougher runs has no final run on this structure. The values are for the lowest that has one. The pairs that O bridges at over 140° are Eu–O–Eu at 5.09 Å (155°).", "This is the lowest state found from 13 collinear starts. The list's distances and energies, per Eu, are from rougher runs with fewer k-points, on the structure to which parallel spins first relaxed. With the two compared states relaxed and with the full k-points, the best other state (spins opposed in none of the pairs at 3.79 Å, all at 3.94 Å, none at 4.06 Å and all at 5.16 Å) lies 5.7 meV per Eu higher. The list leaves out further states, from −0.9 up.", "Parallel spins gain 41 meV per Eu by a distortion that changes the crystal's symmetry, to which an opposed order led. Much of that gain may come from another filling of the f orbitals, and not from the atoms' moves.", "A distortion to a lower symmetry shifts atoms by up to 0.04 Å, which is averaged out in the structure that is given. Before that averaging, Eu has 8 O at 2.30 to 2.73 Å.", "Another order, which lay 3.9 meV per Eu below parallel spins in the rougher runs, has no final run on this state's structure. So their lead may be smaller."]}}